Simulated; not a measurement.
{"formula": "Tl2AgInBr6", "space_group": "P2_1/c", "property": "orbital make-up of the electronic states", "method": {"name": "r²SCAN+rVV10, with Löwdin's projections of the states", "program": "our DFT code", "known_error": "In our tests on 61 crystals, our DFT code and VASP agreed within 0.05 eV on a centre and 1 point on a share nine times in ten, but another choice of orbitals often changes a share by 10 to 60% of itself, and typically moves a centre by 0.1 eV, or by 0.3 for an early metal's d and 0.7 for a metal's p."}, "notes": ["Our DFT code projects the states on free atoms' orbitals, made orthogonal by Löwdin's method, and our own script averages over energy, so counts and shares are approximate.", "A shell's centre is the mean energy of the middle 80% of its filled states, over all its element's atoms, and its marks are the means around their 10% and 90% points. Its count includes its share of the bonds, so a formally empty shell has one too.", "Energies are from the valence-band top, and states are counted down to −12 eV, or −17 for Tl 6s, Tl 6p, In 5s, In 5p and Br 4p. A shell may have gaps between its marks, so its centre is a mean and needn't be a level. Weight in a distant band can pull a mark far out, and the centre too.", "The shares of the highest filled and the lowest empty state are means over any states that are degenerate with them. Those within 0.3 eV can differ, since a flatter band nearby can outweigh that state.", "The rest of the states lies in shells that aren't named, such as most elements' outer s, or in no orbital, as between the atoms. Most metals' empty p shells aren't projected on, so their neighbours' counts and shares take in part of that weight.", "These states are calculated without spin–orbit coupling, which would split Br 4p, In 5p and Tl 6p.", "The remaining notes are on the crystal's structure and ground state.", "r²SCAN+rVV10 puts Cu's and Ag's filled d levels too high, so such a compound's gap is typically 1 to 2 eV too narrow, and can close."], "structure": {"cell": {"a": 7.238, "b": 7.769, "c": 12.853, "beta": 123.33}, "sites": [["Tl", "4e", 0.2159, 0.086, 0.7501], ["Ag", "2a", 0, 0, 0], ["In", "2d", 0.5, 0, 0.5], ["Br", "4e", 0.1519, 0.1847, 0.4603], ["Br", "4e", 0.282, 0.7002, 0.4636], ["Br", "4e", 0.3422, 0.0042, 0.2556]], "relaxed_in": "r²SCAN+rVV10", "starting_structure": "a calculated one from the Alexandria database"}, "values": {"filled_shells": {"Tl 6s": {"electrons_per_atom": 2.0, "centre_eV": -3.38, "lower_mark_eV": -4.6, "upper_mark_eV": -0.5}, "Tl 6p": {"electrons_per_atom": 0.8, "centre_eV": null, "lower_mark_eV": null, "upper_mark_eV": -1.2}, "Ag 4d": {"electrons_per_atom": 9.9, "centre_eV": -2.18, "lower_mark_eV": -3.4, "upper_mark_eV": -0.6}, "In 5s": {"electrons_per_atom": 0.9, "centre_eV": -6.06, "lower_mark_eV": -13.2, "upper_mark_eV": -3.1}, "In 5p": {"electrons_per_atom": 1.5, "centre_eV": null, "lower_mark_eV": null, "upper_mark_eV": -1.7}, "Br 4p": {"electrons_per_atom": 5.4, "centre_eV": -1.91, "lower_mark_eV": -4.1, "upper_mark_eV": -0.6}}, "shares_within_0.3_eV_of_the_valence_band_top_percent": {"Br 4p": 65, "Ag 4d": 25, "Tl 6s": 7, "In 5p": 1, "the rest": 1}, "shares_within_0.3_eV_of_the_conduction_band_bottom_percent": {"In 5s": 38, "Br 4p": 30, "Tl 6p": 2, "Tl 6s": 1, "In 5p": 1, "the rest": 29}, "shares_of_the_highest_filled_state_percent": {"Br 4p": 64, "Ag 4d": 34, "the rest": 2}, "shares_of_the_lowest_empty_state_percent": {"In 5s": 36, "Br 4p": 29, "Tl 6s": 2, "Tl 6p": 2, "the rest": 31}}, "ground_state": {"method": "r²SCAN+rVV10", "program": "our DFT code", "energy_above_hull_meV_per_atom": 3, "magnetic_order": "none"}, "notes_on_the_results": {"notes": ["Part of Tl 6p lies far down, among the s bands, which pull its lower mark down to −14.4 eV, and can pull its centre too, which comes out at −4.13 eV, so neither is given as a value.", "Part of In 5p lies far down, among the s bands, which pull its lower mark down to −14.3 eV, and can pull its centre too, which comes out at −6.82 eV, so neither is given as a value."]}, "run_times": {"this_property": ["Our DFT code, r²SCAN+rVV10 single point with density of states (20 atoms, 48 k-points, 336-point k-mesh for the density of states): 2.1 min on 16 vCPUs (Intel Xeon)."]}}